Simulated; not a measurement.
{"formula": "CuZnPdO4", "space_group": "Imma", "property": "dielectric response", "method": {"name": "r²SCAN finite displacements for the vibrations and the Born charges, by forces and Berry phases, and HSE06 perturbation theory for the electronic permittivity, at 0 K, in its magnetic order and averaged over that order's domains", "program": "dft", "known_error": "In our tests of this method on magnetic insulators in which HSE06 gave a value, most of them with a U, the electronic permittivity was typically 5% from the measured one (12 crystals, whose mean errors reached 10%), and the static one typically 7% (15, many measured at room temperature, whose mean errors reached 21%)."}, "notes": ["Perturbation theory here doesn't take r²SCAN with spin, so the electronic permittivity is HSE06's, on the same structure.", "The indices and the reflectance, at normal incidence, hold well below the gap and above the vibrations, and the polarisability is by Clausius and Mossotti's relation. A single permittivity is a mean over directions, and the single index and the reflectance follow from the mean electronic permittivity. The principal indices are listed lowest first, and the birefringence is their spread.", "Tensors have x along a and y in the plane of a and b, and a Born tensor is that of the atom at its site's listed position, with a row for each direction of the field. An element's sites are numbered in the structure's order.", "The listed frequencies are harmonic, at Γ and transverse, with each degenerate set given once. Stability away from Γ wasn't calculated.", "The remaining notes are on the crystal's structure and ground state.", "r²SCAN binds monovalent Cu in oxides too weakly against divalent Cu and the metal, by about 0.1 eV for each Cu atom in our test against measurement. So it makes Cu₂O unstable against CuO and Cu, though the real one is stable.", "r²SCAN can choose the wrong magnetic order, or give one to a crystal that really has none."], "caution": "Some of these results are doubtful; see the notes after them.", "values": {"static_permittivity": 10.1, "electronic_permittivity": 5.8, "ionic_permittivity": 4.33, "refractive_index": 2.41, "principal_refractive_indices": [2.23, 2.369, 2.609], "birefringence": 0.379, "reflectance_below_the_gap": 0.171, "electronic_polarisability_Å3_per_formula_unit": 11.2, "static_permittivity_tensor": [[9.51, 0, 0], [0, 11.2, 0], [0, 0, 9.68]], "electronic_permittivity_tensor": [[4.97, 0, 0], [0, 6.81, 0], [0, 0, 5.61]], "born_charges_e": [{"site": "Cu", "mean": 1.97, "tensor": [[2.25, 0, 0.95], [0, 1.83, 0], [0.83, 0, 1.82]]}, {"site": "Zn", "mean": 2.4, "tensor": [[2.71, 0, 0], [0, 2.0, 0], [0, 0, 2.47]]}, {"site": "Pd", "mean": 2.73, "tensor": [[1.32, 0, 0], [0, 4.13, -0.1], [0, -0.34, 2.75]]}, {"site": "O1", "mean": -1.69, "tensor": [[-1.19, 0, 0], [0, -1.38, -0.11], [0, 0.07, -2.51]]}, {"site": "O2", "mean": -1.85, "tensor": [[-1.94, 0, 0.27], [0, -2.61, 0], [0.43, 0, -1.01]]}], "infrared_active_frequencies_cm-1": [110, 144, 152, 159, 174, 194, 222, 279, 310, 344, 383, 408, 485, 506, 538, 542, 564, 600, 600, 626], "permittivity_that_each_adds": [0.0, 0.39, 0.48, 0.0, 0.01, 0.43, 0.62, 0.0, 0.15, 0.02, 0.01, 0.05, 0.22, 0.02, 0.93, 0.66, 0.02, 0.04, 0.27, 0.0], "other_optical_frequencies_cm-1": [148, 157, 161, 184, 236, 267, 300, 320, 411, 481, 488, 498, 504, 516, 524, 544, 554, 572, 620], "highest_polar_longitudinal_frequency_cm-1": 660}, "structure": {"cell": {"a": 5.684, "b": 5.952, "c": 9.02}, "sites": [["Cu", "4c", 0.25, 0.25, 0.25], ["Zn", "4e", 0, 0.25, 0.6577], ["Pd", "4a", 0, 0, 0], ["O", "8h", 0, 0.0277, 0.2226], ["O", "8i", 0.2358, 0.25, 0.9856]], "relaxed_in": "r²SCAN", "starting_structure": "a calculated one from the Alexandria database"}, "ground_state": {"method": "r²SCAN", "program": "dft", "energy_above_hull_meV_per_atom": 1, "magnetic_order": "antiferromagnetic"}, "notes_on_the_results": {"notes": ["Of the 4.33 that the ions add to the mean permittivity, 0.93 comes from the vibration at 538 cm⁻¹ (kinetic energy 76% O and 19% Pd), 0.66 from that at 542 cm⁻¹ (82% O and 17% Pd) and 0.62 from that at 222 cm⁻¹ (41% Cu, 26% Pd, 17% O and 16% Zn). The lowest vibration that adds 0.1 or more is at 144 cm⁻¹ (53% Zn and 35% Cu), and adds 0.39. The polar vibrations' mean frequency, weighted by what each adds and taken over inverse squares, is 243 cm⁻¹.", "The lowest optical vibration's kinetic energy is 81% Cu, and the highest one's 94% O.", "Where the gap without exact exchange is narrow or closed, as it is here, HSE06's electronic permittivity can be far off.", "Whether it has a gap depends on its magnetic state, since it is a metal in at least one other that was tried.", "The structure's symmetry forbids piezoelectricity.", "For comparison, the crystal was relaxed again and calculated wholly in PBEsol, with a U of 7 eV on Cu. Its volume there is 0.7% smaller. Its gap on the k-mesh is then 0.70 eV. That gives a mean electronic permittivity of 7.49 and a static one of 11.6, with the lowest vibration at 108 cm⁻¹. That relaxation, and any run in PBEsol with phonons or Berry phases, count in this record's times, but not in its values.", "The remaining notes are on the crystal's structure and ground state.", "Without a U, the gap in r²SCAN of a compound with moments on an open d shell can be several times too narrow."]}, "run_times": {"this_property": ["r²SCAN finite-difference Γ-point phonons with their ground state (28 atoms, 128 k-points, spin-polarised): 66 min on 16 vCPUs (Intel Xeon).", "r²SCAN single point with Berry-phase polarisation, 43 runs (28 atoms, 180 k-points, spin-polarised): 74 s to 3.3 min each on 16 vCPUs, summing to 72 min.", "HSE06 single point (28 atoms, 30 k-points, spin-polarised): 98 s on 16 vCPUs (AMD EPYC).", "HSE06 DFPT permittivity and Born charges with their ground state (28 atoms, 30 k-points, further k-points of its own for the field's response, spin-polarised): 19 min on 32 vCPUs (Intel Xeon).", "PBEsol+U single point, 2 runs (28 atoms, 32 k-points, spin-polarised): 23 to 33 s each on 4 vCPUs (AMD EPYC).", "PBEsol+U single point, 2 runs (28 atoms, 144 k-points, spin-polarised): 25 to 33 s each on 16 vCPUs (AMD EPYC).", "PBEsol+U search for the lowest filling of the orbitals (28 atoms, 8 k-points, spin-polarised, light settings): 23 s on 4 vCPUs (AMD EPYC).", "PBEsol+U relaxation (28 atoms, 72 k-points, spin-polarised, 5 steps): 33 s on 16 vCPUs (AMD EPYC).", "PBEsol+U single point with band energies, 3 runs (28 atoms, 144 k-points, spin-polarised): from 34 s (bands at 17 k-points) to 84 s (bands at 150 k-points) on 16 vCPUs (AMD EPYC), summing to 2.7 min.", "PBEsol+U DFPT Γ-point phonons, permittivity and Born charges with their ground state (28 atoms, 75 k-points, further k-points of its own for the field's response, spin-polarised): 6.7 min on 16 vCPUs (AMD EPYC).", "Together these used 50 vCPU-hours."]}}